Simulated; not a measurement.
{"formula": "Rb2RhCl2F4", "space_group": "I4/mmm", "property": "relaxed structure and formation energy", "method": {"name": "r²SCAN", "program": "dft", "known_error": "On oxides and halides in our tests, it missed measured formation enthalpies by 0.07 eV per atom and volumes by 1% on average. Its competing phases and elements may have used any of our builds. Put on one zero, their energies agreed within 0.13 meV per atom in nine of ten, but about one magnetic run in fifty ended in another state."}, "notes": ["A learned potential took the relaxation's first steps, and DFT finished it. No distortion of lower symmetry was looked for, except any that an order of spins or orbitals brings, so the crystal may be unstable against one.", "The hull is built from a list of measured and predicted phases of these elements, in the same method. Most of those were relaxed by a learned potential and then loosely by DFT, which in a few left the potential's cell as it was.", "In our tests the cohesive energies of 22 transition metals missed by 0.4 eV per atom on average, and a compound carries its elements' errors in proportion.", "The formation energy is relative to bcc Rb, fcc Rh, Cl₂ molecules and F₂ molecules.", "Our list of phases has no other structure of this formula, so none was compared.", "The calculation leaves out spin–orbit coupling, which is strong on Rh, and can change or remove the moments, and with them the order and any gap.", "r²SCAN can choose the wrong magnetic order, or give one to a crystal that really has none."], "caution": "Some of these results are doubtful; see the notes after them.", "structure": {"cell": {"a": 6.669, "c": 8.405}, "sites": [["Rb", "4d", 0, 0.5, 0.25], ["Rh", "2a", 0, 0, 0], ["Cl", "4e", 0, 0, 0.2775], ["F", "8h", 0.2026, 0.2026, 0]], "relaxed_in": "r²SCAN", "before_relaxation": {"source": "a calculated one from the Alexandria database", "space_group": "I4/mmm", "cell": {"a": 6.792, "c": 8.569}, "sites": [["Rb", "4d", 0, 0.5, 0.25], ["Rh", "2a", 0, 0, 0], ["Cl", "4e", 0, 0, 0.2724], ["F", "8h", 0.2038, 0.2038, 0]]}}, "values": {"formation_energy_eV_per_atom": -2.113, "energy_above_hull_meV_per_atom": 18, "cohesive_energy_eV_per_atom": 3.56, "band_gap_eV": 0.43, "gap_is_direct": true, "least_direct_gap_eV": 0.43, "density_g_per_cm3": 3.74, "volume_Å3_per_atom": 20.77, "magnetic_order": "ferromagnetic", "kind_of_order_is_decided_in_this_method": false, "net_moment_μB_per_formula_unit": 1.0, "dimensions_of_bonding": 3, "is_polar": false, "nearest_neighbours_Å": {"Rh–F": 1.91, "Rh–Cl": 2.33, "Rb–F": 3.19}, "neighbours": {"Rb": "8 F at 3.19 Å and 4 Cl at 3.34 Å [distorted RbF₈Cl₄ cuboctahedron]", "Rh": "4 F at 1.91 Å and 2 Cl at 2.33 Å [RhF₄Cl₂ octahedron]", "Cl": "1 Rh at 2.33 Å and 4 Rb at 3.34 Å", "F": "1 Rh at 1.91 Å and 4 Rb at 3.19 Å"}, "shortest_distances_of_other_pairs_Å": {"Rb–Rh": 3.94}, "lowest_mixture_of_other_formulas": [{"formula": "Rb2RhF6", "space_group": "P-3m1", "share_of_atoms": 0.667, "formation_energy_eV_per_atom": -2.463, "structure_is_from": "the Materials Project"}, {"formula": "Rb2RhCl6", "space_group": "Fm-3m", "share_of_atoms": 0.333, "formation_energy_eV_per_atom": -1.464, "structure_is_from": "Alexandria"}], "energy_above_that_mixture_meV_per_atom": 18}, "notes_on_the_results": {"notes": ["Another state ties with parallel spins, which are shown by convention.", "The lowest orders that were compared lie within 1 meV per magnetic atom of each other, so in this method the crystal would order only below about 10 K, if at all, unless other pairs of spins couple more strongly.", "The magnetic order is undecided, since the lowest states are too close to rank with confidence.", "The gap depends on the order: in r²SCAN and on the same k-points, another state, with opposed spins and no net moment, has a gap that is 0.07 eV wider.", "The band gap is direct, at the zone-boundary point k = (0, 0, 1). Both edges of the gap belong to the minority spin. Here k is in the reciprocal axes of the conventional cell.", "Without a U, the gap in r²SCAN of a compound with moments on an open d shell can be several times too narrow."]}, "run_times": {"relaxation_and_ground_state": ["The learned potential PET-MAD, first guess at the structure, which DFT may not use (9 atoms): 8 s on 4 vCPUs (AMD EPYC).", "r²SCAN single point, 9 runs: from 6 s (9 atoms, 5×5×5 k-mesh, light settings) to 23 s (9 atoms, 6×6×6 k-mesh, spin-polarised) on 4 vCPUs (Intel Xeon), summing to 2.1 min.", "r²SCAN single point, 2 runs (18 atoms, spin-polarised): 7 s (64 k-points, light settings) and 19 s (96 k-points) on 16 vCPUs (Intel Xeon).", "r²SCAN relaxation (9 atoms, 5×5×5 k-mesh, spin-polarised, 7 steps): 13 s on 16 vCPUs (Intel Xeon).", "r²SCAN single point with band energies (9 atoms, 192 k-points, bands at 66 k-points, spin-polarised): 8 s on 16 vCPUs (Intel Xeon).", "r²SCAN single point with band energies (9 atoms, 192 k-points, bands at 10 k-points, spin-polarised): 14 s on 4 vCPUs (Intel Xeon).", "Together these used 22 vCPU-minutes."]}}